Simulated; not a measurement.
{"formula": "CrGeON", "space_group": "P4/mmm", "property": "optical response and colour of a metal", "method": {"name": "r²SCAN", "program": "dft", "known_error": "In our tests on 21 metals, its reflectance near 633 nm missed the measured one by 4 percentage points in the median, but by 19 to 28 in copper, TiN and AuAl₂, and in an earlier test by 38 in VN."}, "notes": ["The spectrum is that of independent particles, without local fields or spin–orbit coupling. The free electrons' damping isn't calculated, but taken as 0.1 eV. The transitions between bands are smeared by 0.1 eV, and their lifetimes, which would smooth peaks and dips, are left out.", "These are the figures of the magnetic order that is given, and can change much with that order. The plasma energy and colour can be far off if the moments are false.", "The lowest plasmon is taken as the first energy at which ε₁ rises through zero with an ε₂ under 2, or under 5 if that zero is sharp. The strongest peak of energy loss can lie far higher. Over 8 eV ε₁ often grazes zero, so the plasmon can be many eV wide, and another zero could have counted. Its energy hasn't been tested against measurement.", "The remaining notes are on the crystal's structure and ground state.", "r²SCAN can give a metal moments that are too large, or that the real one lacks, and can choose the wrong order."], "caution": "The crystal's structure or ground state is in some doubt; see the notes after the results.", "structure": {"cell": {"a": 3.144, "c": 4.319}, "sites": [["Cr", "1a", 0, 0, 0], ["Ge", "1d", 0.5, 0.5, 0.5], ["O", "1c", 0.5, 0.5, 0], ["N", "1b", 0, 0, 0.5]], "relaxed_in": "r²SCAN", "starting_structure": "a calculated one from the Open Quantum Materials Database"}, "values": {"unscreened_plasma_energy_of_free_electrons_eV": 5.95, "least_unscreened_plasma_energy_over_polarisations_eV": 2.53, "polarisation_of_plasmon_and_onset": "across c", "lowest_plasmon_eV": 12.52, "interband_onset_eV": null, "reflectance_percent": {"450 nm": 33, "550 nm": 45, "633 nm": 68, "650 nm": 69}, "permittivity_at_633_nm": {"ε1": -2.4, "ε2": 1.9}, "interband_ε2": {"0.5 eV": 27, "0.75 eV": 13, "1 eV": 8.8, "1.25 eV": 8.2, "1.5 eV": 3.6, "2 eV": 1.5, "3 eV": 5.1, "5 eV": 10}, "plasmonic_quality_−ε1/ε2_at_633_nm": 1.3, "colour_CIELAB": {"L*": 76, "a*": 16, "b*": 20, "C*": 25}, "sunlight_absorbed_by_an_opaque_piece_percent": 41, "daylight_through_a_10_nm_film_percent": 58, "width_of_hyperbolic_range_eV": 0.95, "absorption_of_a_small_sphere_in_water_um2_per_um3": {"400 to 700 nm": 33, "700 to 1350 nm": 4.0}, "mean_interband_ε2_from_800_to_2500_nm": 12}, "ground_state": {"method": "r²SCAN", "program": "dft", "energy_above_hull_meV_per_atom": 745, "magnetic_order": "antiferromagnetic"}, "notes_on_the_results": {"notes": ["A reflectance is a flat surface's at normal incidence, and the colour is that of its mirror reflection in daylight. They and ε are means over polarisations. The film is free-standing, and the sunlight is AM1.5G. The sphere is far smaller than the wavelength, and a value for a range is a mean over photon energy.", "The crystal is so anisotropic that the film is calculated from the whole tensor of ε, and not from its mean. The film's value is the daylight that passes through flat grains which are much wider than the wavelength, averaged over all their orientations, for unpolarised light that falls face on. A single crystal 10 nm thick would pass 51 to 71%, depending on its orientation. A film whose grains are far smaller than its thickness would pass 56%, by Bruggeman's effective medium. We haven't tested either model of the grains against a measured film, and grains of a size between them can give a value outside both.", "The free electrons' plasma energy is 5.95 eV (7.1 across c and 2.5 along c). The plasmon is given for light polarised across c, where the crystal conducts best. That polarisation's ε₁ first rises through zero at 3.10 eV, but with an ε₂ of 3.7 that is too damped to count as a plasmon. With such a loss a zero counts only if its width is under a fifth of its energy, and this one's width is 1.48 eV. The lowest zero that is sharp, or has little loss, is the plasmon at 12.52 eV.", "Up to 8 eV, the mean ε₂ of the transitions between bands has local peaks of 5.7 at 2.8 eV and 12 at 4.5 eV. For light polarised across c, the ε₂ of the transitions between bands is already over 1 at 0.3 eV, the lowest energy that is looked at, so no onset is given. A clear window, in which it stays under 1 just above the plasmon, is looked for only where the plasmon lies under 5 eV.", "At 633 nm, by axis, ε is −8.5 + 1.7i across c and 9.9 + 2.2i along c. Depending on the polarisation, it reflects 89% across c and 28% along c, a contrast of 61 points.", "Between 0.5 and 5 eV, a small sphere of it in water absorbs with its most prominent peak at 2.18 eV, where its cross-section for each volume is 79 μm² per μm³ and ε is −3.7 + 2.0i for the polarisation that absorbs most. The sphere's plasmon needs ε₁ near −3.5 and a small ε₂.", "From 1.29 eV to 2.24 eV the crystal is hyperbolic: ε₁ is negative for one polarisation and positive for another, and in both larger in size than ε₂. The loss matters least at 1.86 eV, where ε is −11 + 2.1i across c and 8.9 + 1.7i along c. Its lower end is set by the positive ε₁, and just beyond it ε is 3.4 + 3.4i along c. Its upper end is set by the negative ε₁, and just beyond it ε is −2.5 + 2.5i across c.", "The remaining notes are on the crystal's structure and ground state.", "The crystal's relaxation moved far from the starting structure."]}, "run_times": {"this_property": ["r²SCAN single point with independent-particle optics (8 atoms, 3,200 k-points, 1,600-point k-mesh for the optics, 80 bands, k·p interpolation between the k-points, spin-polarised): 44 s on 16 vCPUs (AMD EPYC)."]}}